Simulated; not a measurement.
{"formula": "K2Hg(BrO3)2(NO3)2", "space_group": "Pnnm", "property": "elastic stiffness", "method": {"name": "r²SCAN, from the stresses under small strains with the atoms relaxed, at 0 K", "program": "dft", "known_error": "In our tests of r²SCAN on semiconductors and insulators without moments, the bulk modulus was typically 6% from the measured one (167 crystals), and the shear modulus 4%, mostly too high (57)."}, "notes": ["The values leave out spin–orbit coupling.", "The remaining notes are on the crystal's structure and ground state.", "The gap in r²SCAN is typically 20 to 30% too narrow, by our tests."], "caution": "Some of these results are doubtful; see the notes after them.", "structure": {"cell": {"a": 7.245, "b": 14.166, "c": 5.589}, "sites": [["K", "4g", 0.2511, 0.2793, 0], ["Hg", "2a", 0, 0, 0], ["N", "4g", 0.3722, 0.9142, 0], ["Br", "4g", 0.2634, 0.6165, 0], ["O", "4g", 0.1566, 0.7189, 0], ["O", "4g", 0.4726, 0.1218, 0], ["O", "8h", 0.0906, 0.1255, 0.2683], ["O", "8h", 0.2088, 0.4331, 0.3061]], "relaxed_in": "r²SCAN", "starting_structure": "a measured one from the Crystallography Open Database"}, "values": {"bulk_modulus_GPa": null, "shear_modulus_GPa": null, "young_modulus_GPa": null, "poisson_ratio": null, "elastically_stable": null, "elastic_constants_GPa": null, "density_g_per_cm3": 3.81}, "ground_state": {"method": "r²SCAN", "program": "dft", "energy_above_hull_meV_per_atom": 141, "magnetic_order": "none"}, "notes_on_the_results": {"notes": ["A strain of about 1% moves atoms by up to 0.43 Å, and that cell ends about 3 meV per atom below the relaxed crystal. So the crystal is unstable, or only a small barrier keeps it from a lower structure, and there are no reliable elastic constants. Atoms of the site O4, counting that element's sites in the structure's order, move furthest, one of them roughly along [10−1], under the strain ε₁ = −1%, ε₄ = −1.5% (x along a and y in the plane of a and b).", "A linear fit to the stresses all the same gives, in GPa, C₁₁ = 38.5, C₁₂ = 18.1, C₁₃ = 12.3, C₂₂ = 36.4, C₂₃ = 23.4, C₃₃ = 48.0, C₄₄ = −10.1, C₅₅ = 14.4, C₆₆ = 12.5 (atoms relaxed under strains of about 1%, x along a and y in the plane of a and b). By those the crystal would be mechanically unstable, but such a fit can't show that it is. These numbers may be far off, and don't count as results.", "That fit includes the lower structure's stress, so its numbers aren't this crystal's."]}, "run_times": {"this_property": ["r²SCAN relaxation in a fixed cell for the elastic constants, 6 runs (38 atoms, 32 k-points): from 66 s (7 steps) to 2.8 min (12 steps) on 16 vCPUs (Intel Xeon), summing to 9.8 min."]}}